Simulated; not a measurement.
{"formula": "NaCaFe2Si4O12", "space_group": "P1", "property": "altermagnetism and spin splitting", "method": {"name": "r²SCAN+U (U = 2.5 eV on Fe)", "program": "dft", "known_error": "Its classing of a given order agreed with a second analysis for all 137 antiferromagnets in our tests, so it is as sure as the calculated order and structure."}, "notes": ["These values belong to the calculated collinear order, which may well not be the real one, and another order would have others.", "The remaining notes are on the crystal's structure and ground state.", "In our tests on oxides, the gap in r²SCAN with a U missed measured ones by 0.5 eV on average, and was about as often too wide as too narrow.", "r²SCAN+U can choose the wrong magnetic order, or give one to a crystal that really has none.", "With a U, an order of the d orbitals can distort a crystal far more than it really does."], "caution": "The crystal's structure or ground state is in some doubt; see the notes after the results.", "values": {"is_altermagnet": false, "largest_spin_moment_within_a_sphere_μB": 4.02}, "structure": {"cell": {"a": 5.29, "b": 6.563, "c": 6.64, "alpha": 84.57, "beta": 77.97, "gamma": 77.97}, "sites": [["Na", "1a", 0, 0, 0], ["Ca", "1a", 0.5083, 0.6037, 0.4039], ["Fe", "1a", 0.0055, 0.3942, 0.6105], ["Fe", "1a", 0.4985, 0.201, 0.8029], ["Si", "1a", 0.0196, 0.4977, 0.082], ["Si", "1a", 0.4925, 0.1039, 0.319], ["Si", "1a", 0.5122, 0.6819, 0.9019], ["Si", "1a", 0.9841, 0.9232, 0.5038], ["O", "1a", 0.0701, 0.6896, 0.5907], ["O", "1a", 0.1215, 0.3299, 0.906], ["O", "1a", 0.248, 0.6396, 0.0738], ["O", "1a", 0.2589, 0.9656, 0.3432], ["O", "1a", 0.413, 0.2689, 0.4981], ["O", "1a", 0.4399, 0.9153, 0.8074], ["O", "1a", 0.5651, 0.1924, 0.0861], ["O", "1a", 0.5905, 0.5021, 0.7374], ["O", "1a", 0.7474, 0.6625, 0.0357], ["O", "1a", 0.7561, 0.93, 0.3641], ["O", "1a", 0.8844, 0.1027, 0.6693], ["O", "1a", 0.9299, 0.4105, 0.3112]], "relaxed_in": "r²SCAN+U (U = 2.5 eV on Fe)", "starting_structure": "a calculated one from the Materials Project"}, "ground_state": {"method": "r²SCAN+U", "program": "dft", "energy_above_hull_meV_per_atom": 1, "magnetic_order": "antiferromagnetic"}, "notes_on_the_results": {"notes": ["In the calculated order, spins are parallel out to 3.12 Å, and opposed in all of the Fe1–Fe2 pairs at 3.18 Å. An element's sites are numbered as they come in the structure. The real crystal's pattern can be another.", "It isn't an altermagnet, since a translation takes one spin's atoms to the other's, which makes the two spins' bands the same at every k-point. None of the orders that were searched is one.", "The remaining notes are on the crystal's structure and ground state.", "The crystal's relaxation began in space group C2 with 20 atoms in the primitive cell, and didn't keep that symmetry.", "The pattern of the opposed spins is in doubt, since the order that was lowest in rougher runs seems to lack a change of structure by which the ground state gained."]}}